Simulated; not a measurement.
{"formula": "LiOH", "space_group": "P4/nmm", "property": "relaxed structure and ground state", "method": {"name": "r²SCAN+D4", "program": "dft", "in_general": "The crystal is relaxed with density functional theory in a plane-wave PAW code, using r²SCAN+D4, with spin. That is r²SCAN, a meta-GGA functional, with the D4 correction for dispersion forces. DFT starts from a learned potential's guess (PET-MAD or PET-OMat) where that lies near the starting structure, and from the starting structure too where the guess goes far. A few collinear magnetic orders are tried wherever a moment survives, and the relaxation keeps the starting symmetry unless such an order lowers it. All this is at 0 K, for perfectly ordered crystals, without zero-point energy, spin–orbit coupling or a Hubbard U. D4 adds an attraction between pairs of atoms, whose strength goes by their elements, their numbers of neighbours and their estimated charges, and a term for triples. For many elements the pairs' strength can change abruptly with the number of neighbours, which put steps of up to 40 meV per atom in the energies of their measured crystals as we scaled the cells. Such steps turned up with Be, Na, Mg, K, Ca, Cr, Mn, Fe, Co, Ni, Rb, Sr, Tc, Ru, Pd, In, Sn, Cs, Ba, Eu, Re, Os, Tl and Pb, though seldom with some of them. Smaller ones, of up to about 7 meV per atom, also turned up with some of the other elements, most often Mo and W."}, "structure": {"origin_choice": 2, "cell": {"a": 3.501, "c": 4.206}, "sites": [["Li", "2a", 0.75, 0.25, 0], ["O", "2c", 0.25, 0.25, 0.2008], ["H", "2c", 0.25, 0.25, 0.4289]], "relaxed_in": "r²SCAN+D4", "starting_structure": "a measured one from the Crystallography Open Database", "before_relaxation": {"space_group": "P4/nmm", "origin_choice": 2, "cell": {"a": 3.546, "c": 4.334}, "sites": [["Li", "2a", 0.75, 0.25, 0], ["O", "2c", 0.25, 0.25, 0.1941], ["H", "2c", 0.25, 0.25, 0.4072]]}}, "values": {"volume_Å3_per_atom": 8.59, "density_g_per_cm3": 1.54, "formation_energy_eV_per_atom": -1.663, "band_gap_eV": 4.94, "least_direct_gap_eV": 4.94, "magnetic_order": "none"}, "measured": ["Measured at an unlisted temperature: a = 3.546 Å and c = 4.334 Å (Wyckoff, Crystal Structures, volume 1, 1963; COD 9008958). The relaxed volume is 5.4% smaller. In the measured cell, the relaxed fractional coordinates put every atom within 0.10 Å of its measured place."], "notes_on_the_results": {"notes": ["Relaxed LiOH: space group P4/nmm, 6 atoms in the primitive cell, 8.59 Å³ per atom, 1.54 g/cm³", "Neighbours: Li has 4 O at 1.94 Å [LiO₄, with angles of 101 and 128°]. O has 1 H at 0.96 Å and 4 Li at 1.94 Å. H has 1 O at 0.96 Å, and faces 4 O at 2.92 Å (O–H···O 122°, beyond van der Waals contact). The shortest Li–Li distance is 2.48 Å.", "The strongest bonds, judged by their lengths, form layers, and the shortest contact between those is H–H at 2.55 Å. Between atoms other than H it is O–O at 3.53 Å.", "Formation energy: −1.663 eV per atom, from bcc Li (space group Im-3m), O₂ molecules and H₂ molecules.", "Magnetism: no moments survive from a start with parallel spins.", "Band gap (r²SCAN+D4): 4.94 eV, direct, at Γ."]}, "run_times": {"this_calculation": ["r²SCAN+D4 single point (6 atoms, 192 k-points, spin-polarised): 3 s on 4 vCPUs (AMD EPYC).", "r²SCAN+D4 relaxation, 2 runs (6 atoms): 3 s (720 k-points, 2 steps) and 4 s (192 k-points, 7 steps) on 4 vCPUs (AMD EPYC).", "r²SCAN+D4 single point with band energies, 2 runs (6 atoms, 192 k-points): 2 s (bands at 3 k-points) and 3 s (bands at 123 k-points) on 4 vCPUs (AMD EPYC).", "Together these used 60 vCPU-seconds."]}}